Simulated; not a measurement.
{"formula": "Ba2MgAg4Al3", "space_group": "P-4m2", "property": "Bader charges", "method": {"name": "r²SCAN, with Bader's analysis of the density", "program": "our DFT code", "known_error": "In our tests on over 100 crystals, our DFT code's and VASP's mean charges of an element differed by 0.01 e in the median, and by about 0.3 e at most, in perchlorates, where our DFT code's match a calculation with all the electrons."}, "notes": ["Sites are numbered by element in the order of the structure's list, and are given only where an element's atoms differ by 0.05 e or more.", "A Bader charge is not an oxidation state: in a salt it's usually smaller, and in an alloy it also counts how the atoms share the space.", "Our own script averages the atoms' charges, and gives any maximum of the density on a bond between two like atoms of a non-metal or metalloid to those atoms.", "Electrons between the atoms, as in an electride, count as an atom's unless the density has a maximum there."], "values": {"mean_charges_e": {"Ba": 1.23, "Mg": 1.36, "Ag": -1.42, "Al": 0.62}, "charges_of_unlike_sites_e": {"Ag1": -1.11, "Ag2": -1.13, "Ag3": -1.71, "Al1": 0.33, "Al2": 0.76}, "mean_basin_volumes_Å3": {"Ba": 27.4, "Mg": 9.1, "Ag": 31.4, "Al": 17.9}}, "structure": {"cell": {"a": 4.787, "c": 10.607}, "sites": [["Ba", "2g", 0, 0.5, 0.2554], ["Mg", "1a", 0, 0, 0], ["Ag", "1c", 0.5, 0.5, 0.5], ["Ag", "1d", 0, 0, 0.5], ["Ag", "2g", 0, 0.5, 0.8684], ["Al", "1b", 0.5, 0.5, 0], ["Al", "2g", 0, 0.5, 0.6146]], "relaxed_in": "r²SCAN", "starting_structure": "a calculated one from the Alexandria database"}, "ground_state": {"method": "r²SCAN", "program": "our DFT code", "energy_above_hull_meV_per_atom": 73, "magnetic_order": "none"}, "run_times": {"this_property": ["Our DFT code, r²SCAN single point with Bader charges (10 atoms, 384 k-points): 43 s on 4 vCPUs (AMD EPYC)."]}}